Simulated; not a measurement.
{"film": "amorphous In–Ga–Zn oxide (In:Ga:Zn = 1:1:2)", "defect": "none", "method": "Plane-wave PAW DFT in VASP 6.6.1, with the potentials In_d, Ga_d_GW, Zn, O and H, at 450 eV, in a periodic amorphous cell of about 72 metal atoms, made self-consistent at the one k-point (¼, ¼, ¼). Each run begins with a rough one in PBEsol, which in a charged cell gives a BRMIX warning, as it starts from neutral atoms. Every run is a single point at a structure that r²SCAN relaxed in our DFT code, in a cell that a learned potential had quenched. r²SCAN and LAK are meta-GGAs, and HSE06 is a screened hybrid. A shift is a core electron's binding energy, as XPS sees it, less its element's mean in the perfect cell. An initial-state shift has no hole, and is that of the depth of r²SCAN's 1s level, for the metals too. A shift with the hole comes from the cost in total energy of taking an electron from one atom's O 1s, In 3d, Ga 2p or Zn 2p shell and out of the cell, while the valence electrons relax, without spin, and the atoms and the other core electrons are held. That cost less the 1s level's depth is set against its mean over eight O, or two atoms of that metal, drawn at random from the perfect cell, and the difference is added to the initial-state shift. So a cell's drawn atoms of one element have the same mean shift in every method, and the methods' agreement on the metals is partly by construction. The crystals were relaxed in r²SCAN in VASP, and then run likewise. In, Ga and Zn count as bonded to O within 2.65, 2.35 and 2.5 Å, and to H within 2.45, 2.2 and 2.25, and H to O within 1.3.", "film's_making": "The film is modelled by 8 cubic, periodic and stoichiometric cells of 162 atoms, with no surface and no hydrogen of their own. A learned potential cooled each from a melt, at 30 K/ps from 1,900 to 700 K, at no pressure. Most compositions were cooled more slowly, but those like this one then tend to crystallise. r²SCAN relaxed the cells to zero pressure, though a cube keeps a shear stress of about 1 GPa, and aged them: it put a vacancy (neutral, and +2) or a proton at each O, or a hydride beside each metal atom, relaxed, undid that and relaxed again, and kept any form that was over 0.04 eV lower with no O–O or metal–metal bond. A wider search can still find lower ones. A sputtered or ALD film isn't made so, and its structure may differ.", "known_errors": "An initial-state shift can have the wrong sign beside a defect: in our first 450 or so defects, r²SCAN's hole added 0.4 to 1.0 eV at a hydroxyl, and took 0.3 to 1.0 eV from a metal with trapped electrons, 0.2 ± 0.1 from a hydride's metal and 0.1 ± 0.2 from an O beside a vacancy. Beside a charged defect that was alone, with no free carriers, the shifts would be roughly 0.2 eV higher for each positive charge and lower for each negative one, which can be 100% of them, and that isn't added. The few drawn atoms leave the zero of the shifts with a hole unsure by about 0.04 eV, or 8% of a shift of 0.5 eV. In five defects' cells, a cutoff of 600 eV or four k-points moved r²SCAN's shifts by at most 0.01 eV, or 2% of their mean size. Between gases, such shifts were within about 5% of those of PySCF with all electrons, though each metal had only two or three gases. No larger cell was tried, and no second code has repeated a film.", "lab_check": "Against hydroxyls' measured O 1s shifts in eight crystalline hydroxides and oxyhydroxides, r²SCAN's were 14% (0.16 eV) off on average, mostly too small, which passes our bar of 25%. LAK's and HSE06's were 12% off. In amorphous InGaZnO₄, ZnGa₂O₄ and ZnAl₂O₄, seven separations of O 1s from a metal's line, less the same in that metal's own oxide, were 92% (0.23 eV) off in r²SCAN, which misses that bar, though the sources themselves scatter by 0.1 to 0.3 eV. The shifts of metal–metal bonds in GaSe and InSe had the right sign and were 33% too small, but are too few for a test. No shift at a vacancy or a hydride was checked.", "summary_of": "XPS shifts", "density_g/cm³": 5.67, "cells": 8, "the Ga 2p shift of an atom drawn at random, with the hole, in eV": {"values": 16, "mean": {"r²SCAN": -0.03, "LAK": -0.03, "HSE06": -0.03}, "standard_deviation": {"r²SCAN": 0.23, "LAK": 0.24, "HSE06": 0.23}, "least": {"r²SCAN": -0.41, "LAK": -0.45, "HSE06": -0.43}, "most": {"r²SCAN": 0.42, "LAK": 0.46, "HSE06": 0.42}, "mean_by_the_atom's_neighbours,_or_for_a_hydroxyl's_H_by_its_O's": {"4 O (11 values)": {"r²SCAN": -0.06, "LAK": -0.08, "HSE06": -0.07}, "5 O (5 values)": {"r²SCAN": 0.03, "LAK": 0.06, "HSE06": 0.04}}}, "the In 3d shift of an atom drawn at random, with the hole, in eV": {"values": 16, "mean": {"r²SCAN": -0.12, "LAK": -0.12, "HSE06": -0.12}, "standard_deviation": {"r²SCAN": 0.24, "LAK": 0.24, "HSE06": 0.24}, "least": {"r²SCAN": -0.61, "LAK": -0.61, "HSE06": -0.62}, "most": {"r²SCAN": 0.26, "LAK": 0.27, "HSE06": 0.27}, "mean_by_the_atom's_neighbours,_or_for_a_hydroxyl's_H_by_its_O's": {"5 O (5 values)": {"r²SCAN": 0.05, "LAK": 0.05, "HSE06": 0.06}, "6 O (11 values)": {"r²SCAN": -0.2, "LAK": -0.2, "HSE06": -0.2}}}, "the O 1s shift of an atom drawn at random, with the hole, in eV": {"values": 64, "mean": {"r²SCAN": -0.04, "LAK": -0.04, "HSE06": -0.04}, "standard_deviation": {"r²SCAN": 0.43, "LAK": 0.44, "HSE06": 0.45}, "least": {"r²SCAN": -1.0, "LAK": -1.01, "HSE06": -1.02}, "most": {"r²SCAN": 1.47, "LAK": 1.5, "HSE06": 1.54}, "mean_by_the_atom's_neighbours,_or_for_a_hydroxyl's_H_by_its_O's": {"Ga2Zn (5 values)": {"r²SCAN": 0.34, "LAK": 0.36, "HSE06": 0.35}, "GaZn2 (4 values)": {"r²SCAN": -0.18, "LAK": -0.18, "HSE06": -0.19}, "GaZn3 (3 values)": {"r²SCAN": -0.02, "LAK": -0.05, "HSE06": -0.03}, "In2GaZn (5 values)": {"r²SCAN": -0.01, "LAK": 0.0, "HSE06": 0.01}, "In2Zn2 (6 values)": {"r²SCAN": -0.1, "LAK": -0.11, "HSE06": -0.09}, "In3Zn (3 values)": {"r²SCAN": -0.18, "LAK": -0.19, "HSE06": -0.17}, "InGaZn (7 values)": {"r²SCAN": -0.22, "LAK": -0.21, "HSE06": -0.22}, "InGaZn2 (6 values)": {"r²SCAN": 0.04, "LAK": 0.04, "HSE06": 0.04}, "InZn2 (3 values)": {"r²SCAN": -0.63, "LAK": -0.64, "HSE06": -0.67}, "InZn3 (9 values)": {"r²SCAN": -0.09, "LAK": -0.1, "HSE06": -0.1}, "Zn4 (3 values)": {"r²SCAN": -0.02, "LAK": -0.05, "HSE06": -0.05}}}, "the Zn 2p shift of an atom drawn at random, with the hole, in eV": {"values": 16, "mean": {"r²SCAN": -0.04, "LAK": -0.04, "HSE06": -0.04}, "standard_deviation": {"r²SCAN": 0.28, "LAK": 0.29, "HSE06": 0.29}, "least": {"r²SCAN": -0.52, "LAK": -0.54, "HSE06": -0.54}, "most": {"r²SCAN": 0.4, "LAK": 0.44, "HSE06": 0.4}, "mean_by_the_atom's_neighbours,_or_for_a_hydroxyl's_H_by_its_O's": {"4 O (11 values)": {"r²SCAN": -0.11, "LAK": -0.12, "HSE06": -0.11}, "5 O (5 values)": {"r²SCAN": 0.11, "LAK": 0.13, "HSE06": 0.11}}}, "the binding energy of O 1s less Ga 2p's, less the same in crystalline β-Ga₂O₃, in eV": {"values": 8, "mean": {"r²SCAN": -0.25, "LAK": -0.25, "HSE06": -0.27}, "standard_deviation": {"r²SCAN": 0.08, "LAK": 0.09, "HSE06": 0.08}, "least": {"r²SCAN": -0.34, "LAK": -0.34, "HSE06": -0.35}, "most": {"r²SCAN": -0.09, "LAK": -0.08, "HSE06": -0.1}}, "the binding energy of O 1s less In 3d's, less the same in crystalline In₂O₃, in eV": {"values": 8, "mean": {"r²SCAN": 0.14, "LAK": 0.13, "HSE06": 0.11}, "standard_deviation": {"r²SCAN": 0.04, "LAK": 0.05, "HSE06": 0.05}, "least": {"r²SCAN": 0.1, "LAK": 0.06, "HSE06": 0.06}, "most": {"r²SCAN": 0.22, "LAK": 0.22, "HSE06": 0.19}}, "the binding energy of O 1s less Zn 2p's, less the same in crystalline ZnO, in eV": {"values": 8, "mean": {"r²SCAN": -0.37, "LAK": -0.37, "HSE06": -0.34}, "standard_deviation": {"r²SCAN": 0.06, "LAK": 0.08, "HSE06": 0.07}, "least": {"r²SCAN": -0.5, "LAK": -0.54, "HSE06": -0.49}, "most": {"r²SCAN": -0.32, "LAK": -0.3, "HSE06": -0.28}}}